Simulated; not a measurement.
{"formula": "HfRh", "space_group": "Pm-3m", "property": "relaxed structure and ground state", "method": {"name": "RPBE", "program": "dft", "in_general": "The crystal is relaxed with density functional theory in a plane-wave PAW code, using RPBE, a GGA functional, with spin. DFT starts from a learned potential's guess (PET-MAD or PET-OMat) where that lies near the starting structure, and from the starting structure too where the guess goes far. A few collinear magnetic orders are tried wherever a moment survives, and the relaxation keeps the starting symmetry unless such an order lowers it. All this is at 0 K, for perfectly ordered crystals, without zero-point energy, spin–orbit coupling, a Hubbard U or long-range dispersion forces."}, "values": {"volume_Å3_per_atom": 17.92, "density_g_per_cm3": 13.04, "formation_energy_eV_per_atom": -0.82, "band_gap_eV": 0.0, "magnetic_order": "none"}, "structure": {"cell": {"a": 3.297}, "sites": [["Hf", "1a", 0, 0, 0], ["Rh", "1b", 0.5, 0.5, 0.5]], "relaxed_in": "RPBE", "starting_structure": "a measured one from the Crystallography Open Database", "before_relaxation": {"space_group": "Pm-3m", "cell": {"a": 3.227}, "sites": [["Hf", "1a", 0, 0, 0], ["Rh", "1b", 0.5, 0.5, 0.5]]}}, "measured": ["Measured at an unlisted temperature: a = 3.227 Å (Zeitschrift für Metallkunde 55, 704, 1964; COD 1522742). The relaxed volume is 6.7% larger."], "notes_on_the_results": {"notes": ["Relaxed HfRh: space group Pm-3m, 2 atoms in the primitive cell, 17.92 Å³ per atom, 13.04 g/cm³", "Neighbours: Hf has 8 Rh at 2.86 Å and 6 Hf at 3.30 Å. Rh has 8 Hf at 2.86 Å and 6 Rh at 3.30 Å.", "Formation energy: −0.820 eV per atom, from hcp Hf (space group P6_3/mmc) and fcc Rh (space group Fm-3m).", "Magnetism: no moments. No lower state came from starting with parallel or opposed spins.", "Band gap (RPBE): none, so it is a metal. The density of states at the Fermi level, averaged over about 0.1 eV, is 0.94 per eV per atom."]}, "run_times": {"this_calculation": ["RPBE single point, 13 runs: from 1 s (2 atoms, 256 k-points, spin-polarised) to 20 s (4 atoms, 1,024 k-points, spin-polarised, light settings) on 4 vCPUs, summing to 86 s.", "RPBE relaxation, 2 runs (2 atoms): 5 s (2,916 k-points, 5 steps) and 7 s (5,488 k-points, 4 steps) on 4 vCPUs (AMD EPYC).", "RPBE single point with band energies (2 atoms, 1,372 k-points, bands at 204 k-points): 2 s on 4 vCPUs (AMD EPYC).", "Together these used 6.7 vCPU-minutes."]}}